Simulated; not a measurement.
{"formula": "In7AlP8", "space_group": "F-43m", "property": "barrier to an ion's migration", "of": {"ion": "Al", "charge": 3, "mechanism": "vacancy", "path": "the easiest"}, "method": {"name": "r²SCAN+rVV10 in a supercell, on paths from nudged elastic bands in the learned potential PET-OMat", "program": "The DFT code, with UPET 0.3.1 and ASE 3.30 for the paths"}, "notes": ["The barrier is the least energy, above the lowest form of one isolated vacancy, at which the hops that were found join into an endless path. The energy to make the vacancy, its binding to other defects, and zero-point motion are left out.", "The potential's own values and the size corrections come from structures that the learned potential PET-OMat relaxed and DFT didn't. The potential was trained on PBE, and has no notion of charge.", "Each energy has its own size correction, for the strain between the defect and its periodic copies, which the potential finds in a cell of 256 atoms. By a sum over point charges, the charge's interaction with its copies makes the barrier too high by about 3.5 eV divided by the static permittivity, which wasn't calculated.", "Within one search, any second potential only recalculates the energies, with no atom moved, and its figures aren't given here.", "The search follows a limited number of forms and hops, and can miss a lower path.", "Fixed settings of the search for hops, unless a run says otherwise: BFGS relaxes the defect's forms to 0.015 eV/Å or for 150 steps, whichever comes first. A band starts with 5 to 9 images between its ends, and has springs of 1 eV/Å² and the improved tangent. FIRE moves it to 0.3 eV/Å or for 25 steps, and then, with its top image climbing and looser limits for the others, to 0.04 eV/Å or for 80 steps. A band that passes a resting place is split there. A top image that hasn't settled is then moved on its own, by BFGS. A hop is given up if its ends relax to other places, if over 0.12 eV/Å is left on its top image, or if an atom jumps over 2.2 Å between images. In a larger cell BFGS relaxes each form and saddle to 0.01 eV/Å or for 110 steps, with a saddle kept from moving along its band. Any band still running 120 minutes into the search is stopped, and so is any relaxation at 180 minutes.", "Fixed settings of DFT's correction of a hop: it takes up to 10 quasi-Newton steps, which start from the potential's force constants and move no atom over 0.2 Å. They end once the next is predicted to change the energy by under 0.02 eV, or 0.06 after the last that is allowed, and that change is added. A saddle whose first forces reach 0.15 eV/Å (rms) is also tested by a step off it, if any step is left.", "The remaining notes are on the crystal's structure and ground state.", "The gap in r²SCAN+rVV10 is typically 20 to 30% too narrow, by our tests."], "caution": "Some of these results are doubtful; see the notes after them.", "values": {"barrier_by_its_own_sites_alone_eV": 4.69, "path_crosses_the_crystal": "in all three directions", "hops_calculated_in_DFT": [{"between": "two Al sites", "length_Å": 8.25, "direction": "along ⟨110⟩", "saddle_above_the_lowest_form_eV": 4.69}], "neighbours_of_the_moving_ion": {"at_the_limiting_saddle": "3 P at 2.33 to 2.38 Å and 3 In at 2.89 to 3.38 Å", "nearest_other_atom_there": "P at 3.59 Å", "nearest_P_there_had_they_not_moved": "2.32 to 2.47 Å", "nearest_P_when_it_is_on_its_lattice_site": "4 at 2.41 Å"}, "size_correction_in_the_barrier_eV": -0.11, "by_the_learned_potential_alone": {"barrier_by_its_own_sites_alone_eV": 4.16, "energies_along_the_limiting_hop_without_size_correction_eV": [0.0, 0.45, 2.45, 3.84, 4.27, 3.73, 4.27, 3.77, 2.24, 0.46, 0.0], "limiting_hop_bows_by_Å": 0.8}}, "structure": {"cell": {"a": 11.663}, "sites": [["In", "4a", 0, 0, 0], ["In", "24g", 0.0006, 0.25, 0.25], ["Al", "4b", 0.5, 0.5, 0.5], ["P", "16e", 0.3806, 0.3806, 0.3806], ["P", "16e", 0.875, 0.875, 0.875]], "relaxed_in": "r²SCAN+rVV10", "starting_structure": "an ordered model of a disordered alloy, made by putting other elements into a structure from the Materials Project or the Crystallography Open Database and relaxing it with the learned potential PET-OMat"}, "ground_state": {"method": "r²SCAN+rVV10", "program": "dft", "energy_above_hull_meV_per_atom": 9, "magnetic_order": "none"}, "notes_on_the_results": {"notes": ["Only hops between Al's own sites were tried, and the limiting one is 8.25 Å long, while In has like sites 4.12 Å from them. A path by way of those is probably lower, so this needn't be Al's real barrier. In three zinc-blende alloys, an ion's barrier by such long hops was 1.7 to 2.3 times that by short ones, at a composition where it had most of the sites.", "The supercell has 64 atoms and repeats every 11.7 Å, with the crystal's lattice held. The vacancy is made by removing Al³⁺, against a uniform background charge, so no polaron goes with it. A real vacancy may take a lower charge than that. PET-MAD was tried first, but didn't reach the saddle of a hop that might decide the barrier.", "The search tries no hop longer than 9.2 Å, and the 4.69 eV hop is nearly that long, so it may have missed a lower path.", "In the potential, and before any correction for the cell's size, the limiting hop has a resting place on the way, 0.54 eV below the saddle.", "On the potential's vacancy and saddle, r²SCAN+rVV10 found forces of 0.18 eV/Å (rms). Relaxing them in r²SCAN+rVV10 moved atoms by up to 0.19 Å. That took 2 steps for the vacancy and 2 steps for the saddle.", "The potential's own barrier is rough, as any over 3 eV is, since a potential learns few cells that are so squeezed."]}, "run_times": {"this_property": ["The learned potential PET-MAD, relaxations and nudged elastic bands for a vacancy's hops (63 atoms, minima and saddles relaxed again with 255 atoms): 8.7 min on 16 vCPUs (AMD EPYC).", "The learned potential PET-OMat, relaxations and nudged elastic bands for a vacancy's hops (63 atoms, at least 1 path, minima and saddles relaxed again with 255 atoms): 5.2 min on 16 vCPUs (AMD EPYC).", "The learned potential PET-OMat, finite-difference Hessian to precondition DFT's steps, 2 runs (63 atoms): 27 s each on 4 vCPUs (Intel Xeon).", "r²SCAN+rVV10 single point, 7 runs (63 atoms, 1 k-point, charged cell): 16 to 29 s each on 4 vCPUs (AMD EPYC), summing to 2.9 min.", "Together these used 4.0 vCPU-hours."]}}